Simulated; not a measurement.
{"formula": "FeCuSb4", "space_group": "P2/m", "property": "relaxed structure and formation energy", "method": {"name": "r²SCAN", "program": "dft", "known_error": "On magnetic metals in our tests, it missed measured formation enthalpies by 0.08 eV per atom and volumes by 2% on average. Its competing phases and elements may have used any of our builds. Put on one zero, their energies agreed within 0.13 meV per atom in nine of ten, but about one magnetic run in fifty ended in another state."}, "notes": ["A learned potential took the relaxation's first steps, and DFT finished it. No distortion of lower symmetry was looked for, except any that an order of spins or orbitals brings, so the crystal may be unstable against one.", "The values with spin–orbit coupling rest on a further run, with no atom moved and the spins started along c. All the others leave it out.", "The hull is built from a list of measured and predicted phases of these elements, in the same method. Most of those were relaxed by a learned potential and then loosely by DFT, which in a few left the potential's cell as it was.", "In our tests the cohesive energies of 22 transition metals missed by 0.4 eV per atom on average, and a compound carries its elements' errors in proportion.", "The states at the Fermi level are averaged over about 0.1 eV.", "A label such as Sb1 counts that element's sites, in the structure's order.", "The formation energy is relative to ferromagnetic bcc Fe, fcc Cu and rhombohedral Sb.", "Our list of phases has no other structure of this formula, so none was compared.", "r²SCAN puts the magnetic metals Cr, Fe and Co too low in energy beside many of their compounds, so one that has been made can seem unstable, most of all where that element is among its competing phases. In our tests, the formation energies of CoSb, Co₂P, Zr₂Co, HfCo₂, FeGe, FeSi and Cr₃Si lay about 0.1 to 0.2 eV per atom above measured ones, but those of Pt's alloys with Cr or Fe (CrPt₃, FePt, FePt₃ and Fe₃Pt) lay about as far below.", "r²SCAN can give a metal moments that are too large, or that the real one lacks, and can choose the wrong order."], "caution": "Some of these results are doubtful; see the notes after them.", "values": {"formation_energy_eV_per_atom": 0.091, "energy_above_hull_meV_per_atom": 91, "cohesive_energy_eV_per_atom": 3.03, "band_gap_eV": 0.0, "states_at_fermi_level_per_eV_per_atom": 0.43, "unenhanced_sommerfeld_coefficient_mJ_per_K2_per_mol_of_atoms": 1.01, "density_g_per_cm3": 7.55, "volume_Å3_per_atom": 22.24, "magnetic_order": "antiferromagnetic", "kind_of_order_is_decided_in_this_method": false, "net_moment_μB_per_formula_unit": 0.0, "formation_energy_with_spin_orbit_eV_per_atom": 0.092, "band_gap_with_spin_orbit_eV": 0.0, "states_at_fermi_level_with_spin_orbit_per_eV_per_atom": 0.43, "dimensions_of_bonding": 3, "is_polar": false, "nearest_neighbours_Å": {"Fe–Sb": 2.53, "Cu–Sb": 2.64}, "neighbours": {"Fe": "6 Sb (2 at 2.53 and 4 at 2.61 Å) [octahedron]", "Cu": "6 Sb (2 at 2.64 and 4 at 2.67 Å) [octahedron]", "Sb1": "1 Fe at 2.53 Å, 2 Cu at 2.67 Å and 1 Sb at 2.88 Å", "Sb2": "2 Fe at 2.61 Å, 1 Cu at 2.64 Å and 1 Sb at 2.91 Å"}, "shortest_distances_of_other_pairs_Å": {"Fe–Fe": 3.78, "Cu–Cu": 3.78}, "lowest_mixture_of_other_formulas": [{"formula": "Sb", "share_of_atoms": 0.667}, {"formula": "Cu", "share_of_atoms": 0.167}, {"formula": "Fe", "share_of_atoms": 0.167}], "energy_above_that_mixture_meV_per_atom": 91}, "structure": {"cell": {"a": 5.45, "b": 3.775, "c": 6.485, "beta": 89.76}, "sites": [["Fe", "1a", 0, 0, 0], ["Cu", "1h", 0.5, 0.5, 0.5], ["Sb", "2m", 0.1982, 0, 0.6462], ["Sb", "2n", 0.2867, 0.5, 0.1352]], "relaxed_in": "r²SCAN", "before_relaxation": {"source": "a calculated one from the Open Quantum Materials Database", "space_group": "P2/m", "cell": {"a": 5.795, "b": 3.413, "c": 6.572, "beta": 90.53}, "sites": [["Fe", "1a", 0, 0, 0], ["Cu", "1h", 0.5, 0.5, 0.5], ["Sb", "2m", 0.1847, 0, 0.6507], ["Sb", "2n", 0.2982, 0.5, 0.1328]]}}, "notes_on_the_results": {"notes": ["The magnetic order is undecided, since the lowest states are too close to rank with confidence.", "In its magnetic order, a distortion shifts atoms by up to 0.01 Å, which is averaged out in the structure that is given."]}, "run_times": {"relaxation_and_ground_state": ["The learned potential PET-OMat, first guess at the structure, which DFT may not use (6 atoms): 11 s on 4 vCPUs (AMD EPYC).", "r²SCAN single point, 14 runs (6 atoms): from 10 s (72 k-points, spin-polarised) to 25 s (300 k-points, spin-polarised, light settings) on 4 vCPUs (AMD EPYC), summing to 4.8 min.", "r²SCAN single point, 21 runs (spin-polarised): from 12 s (12 atoms, 150 k-points, light settings) to 82 s (24 atoms, 162 k-points) on 16 vCPUs (AMD EPYC), summing to 8.4 min.", "r²SCAN relaxation, 10 runs (spin-polarised): from 18 s (6 atoms, 280 k-points, 6 steps) to 3.0 min (24 atoms, 162 k-points, 9 steps) on 16 vCPUs (AMD EPYC), summing to 12 min.", "r²SCAN relaxation (24 atoms, 70 k-points, spin-polarised, 6 steps): 11 min on 32 vCPUs (AMD EPYC).", "r²SCAN single point, 2 runs (24 atoms, 160 k-points, spin-polarised): 4.9 to 5.1 min each on 32 vCPUs (AMD EPYC).", "r²SCAN single point with band energies (24 atoms, 162 k-points, bands at 129 k-points, spin-polarised): 2.4 min on 16 vCPUs (AMD EPYC).", "r²SCAN single point with density of states (24 atoms, 42 k-points, 336-point k-mesh for the density of states, spin-polarised): 76 s on 16 vCPUs (AMD EPYC).", "r²SCAN+SOC single point with density of states (24 atoms, 42 k-points, 336-point k-mesh for the density of states): 3.1 min on 16 vCPUs (AMD EPYC).", "Together these used 19 vCPU-hours."]}}